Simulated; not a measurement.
{"formula": "Bi2Te2O5(TeO3)2", "space_group": "P2_1/c", "property": "point defect", "of": {"defect": "Te on Bi's site", "site": ["Bi", "4e", 0.143, 0.1183, 0.0778]}, "method": {"name": "HSE06 supercell at one k-point, with the atoms held where r²SCAN left them after a search in PBEsol, and corrected for its size", "program": "VASP 6.6.1, with our DFT code for the band gap and the permittivities, and pydefect 0.10.1 for the correction", "known_error": "This sort of defect wasn't checked systematically, but donors' levels deeper than 0.1 eV were 0.3 eV from measured ones on average, and anion vacancies' 0.5 eV."}, "notes": ["In such a compound of Bi, HSE06's gap may be too wide as well as too narrow, and the levels' depths err with it.", "The remaining notes are on the crystal's structure and ground state.", "Without spin–orbit coupling, the gap in r²SCAN of a compound of Pb, Bi or Po can be far wider than the real one, as it is in PbTe and Bi₂Te₃.", "With spin–orbit coupling a gap in r²SCAN is usually too narrow, so it needn't be nearer the real one than the gap without."], "caution": "Some of these results are doubtful; see the notes after them.", "values": {"host_band_gap_eV": 4.07, "stable_charges": null, "transition_levels": [{"charges": "+1/-1", "above_valence_band_eV": null, "below_conduction_band_eV": null}]}, "structure": {"cell": {"a": 7.019, "b": 8.015, "c": 19.64, "beta": 105.76}, "sites": [["Bi", "4e", 0.143, 0.1183, 0.0778], ["Bi", "4e", 0.347, 0.6106, 0.915], ["Te", "4e", 0.0351, 0.1643, 0.2542], ["Te", "4e", 0.1827, 0.6431, 0.0722], ["Te", "4e", 0.3395, 0.1197, 0.926], ["Te", "4e", 0.4874, 0.0846, 0.7424], ["O", "4e", 0.0571, 0.6762, 0.9702], ["O", "4e", 0.0637, 0.6466, 0.3444], ["O", "4e", 0.0991, 0.0717, 0.958], ["O", "4e", 0.2062, 0.5226, 0.7666], ["O", "4e", 0.2077, 0.154, 0.7493], ["O", "4e", 0.2439, 0.169, 0.3925], ["O", "4e", 0.321, 0.6544, 0.5836], ["O", "4e", 0.3673, 0.519, 0.0373], ["O", "4e", 0.3856, 0.6033, 0.1885], ["O", "4e", 0.4616, 0.1724, 0.0218], ["O", "4e", 0.4765, 0.224, 0.6649]], "relaxed_in": "r²SCAN", "starting_structure": "a measured one from the Crystallography Open Database"}, "ground_state": {"method": "r²SCAN", "program": "our DFT code", "energy_above_hull_meV_per_atom": 0, "magnetic_order": "none"}, "notes_on_the_results": {"notes": ["Charges from +1 to −1 were calculated, in a supercell of 136 atoms whose images lie 10.7 Å apart. There, at one mean-value k-point, away from Γ, VASP relaxed ten defect structures with PBEsol, and then, with r²SCAN, the best at each charge that the defect held. A relaxation stops, often at its first step in the second functional, once it is predicted to gain under 4 meV more in the first or 8 meV in the second, and that gain is counted. One that runs out of steps may have up to 50 meV left. The size correction (after Kumagai and Oba) uses a static permittivity of 25 to 30 by axis. Of two sites it is on the one that is lowest at a charge of +1, by 0.43 eV in PBEsol. Its other charges were started only there, and on another site its levels may differ.", "VASP then ran HSE06 on four of the defect's structures and on the perfect cell, with the atoms held. Those are the states that were stable in r²SCAN or might become so, and the hybrid hasn't tested any other charge. The valence-band top is the perfect cell's highest level, moved by r²SCAN's step from its k-point to the true top, and the gap of 4.1 eV is HSE06's by our DFT code. These values leave out spin–orbit coupling, which narrows the ground state's gap by 0.27 eV.", "The study in r²SCAN has these doubts. At a charge of −1, but for the move of the conduction-band bottom to HSE06's, electrons are bound hardly more deeply than in the perfect crystal, if at all, and may lie on the host. So that charge isn't counted. Whether a charge more negative than +1 is stable isn't known, since that turns on an energy that this method can't give. The hybrid ran only on its structures, so a level beside a charge of −1 isn't settled here either.", "As the Fermi level rises through the gap, the defect's charge seems to go from +1 to −1. (+1/−1) isn't settled, and came out 3.12 eV above the valence-band top and 0.95 eV below the conduction-band bottom. It takes more than one electron at once (negative U), and there the charge 0 lies 0.37 eV higher.", "Counting from the valence-band top, the study from r²SCAN's energies, in the same gap, has (+1/−1) at 3.07 eV. Not all of that study's levels are settled.", "At a charge of +1, it has 5 O at 1.93 to 2.53 Å, where Bi had 5 O at 2.20 to 2.51 Å, and lies 0.3 Å off the site. At a charge of −1, it has 2 O at 2.02 to 2.10 Å, where Bi had 5 O at 2.20 to 2.51 Å (of which 3 O are now 2.57 to 3.34 Å away), and lies 0.7 Å off the site, and 2 O atoms have moved 0.6 to 0.8 Å off their sites.", "Places off the site weren't searched at a charge of +1, and so small an ion may lie lower at one. Only the nearest neighbours are listed, so longer bonds may be left out.", "The remaining notes are on the crystal's structure and ground state.", "The ground state's band edges weren't searched for again with spin–orbit coupling, so its gap with that may be too wide."]}, "run_times": {"this_property": ["Our DFT code, r²SCAN single point (68 atoms, 12 k-points): 15 s on 16 vCPUs (AMD EPYC).", "Our DFT code, HSE06 single point with band energies (68 atoms, 4 k-points, bands at 3 k-points): 6.6 min on 32 vCPUs (AMD EPYC).", "Our DFT code, r²SCAN single point with band energies (68 atoms, 24 k-points, bands at 4 k-points): 29 s on 16 vCPUs (AMD EPYC).", "Our DFT code, r²SCAN DFPT Γ-point phonons, permittivity and Born charges with their ground state (68 atoms, 12 k-points, further k-points of its own for the field's response): 11 min on 16 vCPUs (AMD EPYC).", "Our DFT code, r²SCAN DFPT Γ-point phonons with their ground state (68 atoms, 40 k-points): 42 min on 16 vCPUs (AMD EPYC).", "pydefect, finite-size charge corrections, 19 runs: 2 to 9 s each on 4 vCPUs, summing to 70 s.", "Its runs, timed or not, include those on the perfect crystal, and the semilocal search for the defect's structures."]}}